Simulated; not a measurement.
{"formula": "CsEuF3", "space_group": "Pm-3m", "property": "relaxed structure and formation energy", "method": {"name": "r²SCAN", "program": "dft", "known_error": "On oxides and halides in our tests, it missed measured formation enthalpies by 0.07 eV per atom and volumes by 1% on average. Its competing phases and elements may have used one too. Put on one zero, their energies agreed within 0.13 meV per atom in nine of ten, but about one magnetic run in fifty ended in another state."}, "notes": ["A learned potential took the relaxation's first steps, and DFT finished it. No distortion of lower symmetry was looked for, except any that an order of spins or orbitals brings, so the crystal may be unstable against one.", "The hull is built from a list of measured and predicted phases of these elements, in the same method. Most of those were relaxed by a learned potential and then loosely by DFT, which in a few left the potential's cell as it was.", "The formation energy is relative to bcc Cs, distorted bcc Eu (antiferromagnetic in r²SCAN) and F₂ molecules.", "Our list of phases has no other structure of this formula, so none was compared.", "r²SCAN can make the volume of a compound of divalent Eu 5% too small.", "r²SCAN can choose the wrong magnetic order in a metal."], "caution": "Some of these results are doubtful; see the notes after them.", "values": {"formation_energy_eV_per_atom": -3.577, "energy_above_hull_meV_per_atom": 19, "cohesive_energy_eV_per_atom": 4.68, "band_gap_eV": 0.0, "states_at_fermi_level_per_eV_per_atom": 0.13, "unenhanced_sommerfeld_coefficient_mJ_per_K2_per_mol_of_atoms": 0.31, "density_g_per_cm3": 5.2, "volume_Å3_per_atom": 21.82, "magnetic_order": "ferromagnetic", "kind_of_order_is_decided_in_this_method": false, "net_moment_μB_per_formula_unit": 7.0, "dimensions_of_bonding": 3, "is_polar": false, "nearest_neighbours_Å": {"Eu–F": 2.39, "Cs–F": 3.38}, "neighbours": {"Cs": "12 F at 3.38 Å [CsF₁₂ cuboctahedron]", "Eu": "6 F at 2.39 Å [EuF₆ octahedron]", "F": "2 Eu at 2.39 Å (180° apart) and 4 Cs at 3.38 Å"}, "lowest_mixture_of_other_formulas": [{"formula": "EuF2", "space_group": "Fm-3m", "share_of_atoms": 0.6, "formation_energy_eV_per_atom": -4.09, "structure_is_from": "the Materials Project"}, {"formula": "CsF", "space_group": "Fm-3m", "share_of_atoms": 0.4, "formation_energy_eV_per_atom": -2.856, "structure_is_from": "the Materials Project"}], "energy_above_that_mixture_meV_per_atom": 19}, "structure": {"cell": {"a": 4.778}, "sites": [["Cs", "1a", 0, 0, 0], ["Eu", "1b", 0.5, 0.5, 0.5], ["F", "3c", 0, 0.5, 0.5]], "relaxed_in": "r²SCAN", "before_relaxation": {"source": "a calculated one from the Materials Project", "space_group": "Pm-3m", "cell": {"a": 4.77}, "sites": [["Cs", "1a", 0, 0, 0], ["Eu", "1b", 0.5, 0.5, 0.5], ["F", "3c", 0, 0.5, 0.5]]}}, "notes_on_the_results": {"notes": ["The states at the Fermi level are averaged over about 0.1 eV. Its bands overlap so little that this average may be what gives it most of them, so they and the Sommerfeld coefficient are only rough.", "The relaxed crystal is itself among the listed phases, one from the Materials Project, and the Materials Project or the COD lists a sample in its space group.", "The magnetic order is undecided, since the lowest states are too close to rank with confidence.", "Any gap is under 0.05 eV, as the valence and conduction bands touch or nearly do. r²SCAN puts europium's filled 4f states too high, which often closes a gap, and then makes its magnetic order unreliable. In that functional the crystal's electrons nearly fill whole bands, so the real one may well be a semiconductor."]}, "run_times": {"relaxation_and_ground_state": ["r²SCAN single point, 10 runs (spin-polarised): from 5 s (5 atoms, 5×5×5 k-mesh) to 14 s (5 atoms, 864 k-points) on 4 vCPUs (AMD EPYC), summing to 1.7 min.", "r²SCAN single point (10 atoms, 432 k-points, spin-polarised): 11 s on 16 vCPUs (AMD EPYC).", "r²SCAN relaxation (5 atoms, 500 k-points, spin-polarised, 4 steps): 13 s on 4 vCPUs (AMD EPYC).", "r²SCAN single point with band energies, 3 runs (5 atoms, 864 k-points, spin-polarised): from 11 s (bands at 9 k-points) to 16 s (bands at 85 k-points) on 4 vCPUs (AMD EPYC), summing to 39 s.", "r²SCAN single point with band energies (5 atoms, 864 k-points, bands at 249 k-points, spin-polarised): 15 s on 16 vCPUs (AMD EPYC).", "Together these used 17 vCPU-minutes."]}}